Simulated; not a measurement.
{"formula": "LaFe2Al3", "space_group": "P6/mmm", "property": "magnetic ground state among collinear orders", "method": {"name": "r²SCAN", "program": "dft", "known_error": "On metals of V to Ni other than oxides and halides in our tests, it told rightly whether a magnet has a net moment or is an antiferromagnet in 82 of 96, made strong magnets' net moments 14% too large on average, and gave moments to 13 of 22 that have no magnetic order. Its competing phases and elements may have used any of our builds. Put on one zero, their energies agreed within 0.13 meV per atom in nine of ten, but about one magnetic run in fifty ended in another state."}, "notes": ["The moments are spins alone, and a site's is that within a sphere whose radius is about 0.4 of its atom's shortest bond.", "Moments that are too large can reverse the polarisation's sign, as they do in iron.", "r²SCAN puts the magnetic metals Cr, Fe and Co too low in energy beside many of their compounds, so one that has been made can seem unstable, most of all where that element is among its competing phases.", "In our tests r²SCAN made most magnetic metals' net moments too large, a few by over half. A weak moment can be several times too large, and even a large one may not be real."], "caution": "Some of these results are doubtful; see the notes after them.", "values": {"magnetic_order": "ferromagnetic", "kind_of_order_is_decided_in_this_method": false, "net_moment_μB_per_formula_unit": 5.49, "magnetisation_T": 0.6, "site_moments_μB": {"La": 0.06, "Fe": 2.7, "Al": -0.04}, "spin_polarisation_at_fermi_level_percent": -50, "list_of_orders": [{"order": "spins opposed in none of the Fe–Fe pairs at 3.19 Å and half at 4.07 Å", "energy_meV_per_magnetic_atom": -34}, {"order": "parallel spins", "energy_meV_per_magnetic_atom": 0}, {"order": "spins opposed in 2/3 of the Fe–Fe pairs at 3.19 Å and all at 4.07 Å", "energy_meV_per_magnetic_atom": 21}, {"order": "spins opposed in all of the Fe–Fe pairs at 3.19 Å and all at 4.07 Å", "energy_meV_per_magnetic_atom": 32}]}, "structure": {"cell": {"a": 5.518, "c": 4.071}, "sites": [["La", "1a", 0, 0, 0], ["Fe", "2c", "1/3", "2/3", 0], ["Al", "3g", 0.5, 0, 0.5]], "relaxed_in": "r²SCAN", "starting_structure": "a calculated one from the Alexandria database"}, "ground_state": {"method": "r²SCAN", "program": "dft", "energy_above_hull_meV_per_atom": 119}, "notes_on_the_results": {"notes": ["By their coarse meshes of k-points, the list's energies can be several meV off.", "The polarisation is averaged over about 0.1 eV, and is negative since it favours the minority spin.", "Another structure of this formula, one built by analogy with a form of LaNi₂Al₃, in space group Cmcm, lies 68 meV per atom below the crystal.", "The magnetic order is undecided, since the states that were compared may fill their orbitals differently. The values are for the one that ends lowest.", "This is the lowest state found from ten collinear starts. The list's distances and energies, per Fe, are from rougher runs with fewer k-points, on the structure relaxed from parallel spins. With the two compared states relaxed and with the full k-points, the best other state (spins opposed in 2/3 of the pairs at 3.19 Å and all at 4.07 Å) lies 6.7 meV per Fe higher. The list leaves out further states, from +45 up.", "The best other state, which lay at +21 meV per Fe in the rougher runs, has relaxed into a structure that differs from the ground state's by a strain of up to 1.5% and shifts of up to 0.06 Å. A start with parallel spins that is relaxed from there reaches no clearly lower form.", "The rougher runs and the final ones disagree by far more than their k-points explain, so they probably reached different fillings of the orbitals. So the differences from parallel spins in the list aren't couplings of the spins, and the order is in doubt."]}}